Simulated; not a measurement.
{"formula": "ZnV2Te2O10", "space_group": "P-1", "property": "orbital make-up of the electronic states", "method": {"name": "r²SCAN, with Löwdin's projections of the states", "program": "our DFT code", "known_error": "In our tests on 61 crystals, our DFT code and VASP agreed within 0.05 eV on a centre and 1 point on a share nine times in ten, but another choice of orbitals often changes a share by 10 to 60% of itself, and typically moves a centre by 0.1 eV, or by 0.3 for an early metal's d and 0.7 for a metal's p."}, "notes": ["Our DFT code projects the states on free atoms' orbitals, made orthogonal by Löwdin's method, and our own script averages over energy, so counts and shares are approximate.", "A shell's centre is the mean energy of the middle 80% of its filled states, over all its element's atoms, and its marks are the means around their 10% and 90% points. Its count includes its share of the bonds, so a formally empty shell has one too.", "What a shell has below the lowest energy that is counted, as in the 2s bands of N, O and F, is left out, so its count can be short.", "In our tests against measurement (in arXiv:1505.05245 and arXiv:2007.11150), r²SCAN put the d states of Zn and Cd 1.6 to 3.2 eV too high.", "Energies are from the valence-band top, and states are counted down to −12 eV, or −17 for Zn 3d and Te 5s. A shell may have gaps between its marks, so its centre is a mean and needn't be a level. Weight in a distant band can pull a mark far out, and the centre too.", "The shares of the highest filled and the lowest empty state are means over any states that are degenerate with them. Those within 0.3 eV can differ, since a flatter band nearby can outweigh that state.", "The rest of the states lies in shells that aren't named, such as most elements' outer s, or in no orbital, as between the atoms. Most metals' empty p shells aren't projected on, so their neighbours' counts and shares take in part of that weight.", "These states are calculated without spin–orbit coupling, which would split Te 5p.", "The remaining notes are on the crystal's structure and ground state.", "In our tests on thirteen oxides of pentavalent V, the gap in r²SCAN was from 13% narrower than the measured one to 30% wider, and more often wider."], "structure": {"cell": {"a": 4.814, "b": 6.38, "c": 6.542, "alpha": 84.9, "beta": 70.12, "gamma": 72.94}, "sites": [["Zn", "1a", 0, 0, 0], ["V", "2i", 0.3583, 0.8874, 0.3679], ["Te", "2i", 0.2827, 0.4075, 0.2209], ["O", "2i", 0.0471, 0.0265, 0.2917], ["O", "2i", 0.2819, 0.6172, 0.4107], ["O", "2i", 0.2975, 0.6652, 0.9587], ["O", "2i", 0.3493, 0.157, 0.8604], ["O", "2i", 0.4065, 0.1749, 0.4238]], "relaxed_in": "r²SCAN", "starting_structure": "a calculated one from the Open Quantum Materials Database"}, "values": {"filled_shells": {"Zn 3d": {"electrons_per_atom": 9.9, "centre_eV": -4.48, "lower_mark_eV": -5.5, "upper_mark_eV": -2.4}, "V 3d": {"electrons_per_atom": 2.9, "centre_eV": -3.71, "lower_mark_eV": -5.7, "upper_mark_eV": -1.6}, "Te 5s": {"electrons_per_atom": 1.4, "centre_eV": -8.11, "lower_mark_eV": -10.6, "upper_mark_eV": -0.9}, "Te 5p": {"electrons_per_atom": 1.8, "centre_eV": -4.47, "lower_mark_eV": -6.2, "upper_mark_eV": -1.2}, "O 2p": {"electrons_per_atom": 4.9, "centre_eV": -2.91, "lower_mark_eV": -5.7, "upper_mark_eV": -0.9}}, "shares_within_0.3_eV_of_the_valence_band_top_percent": {"O 2p": 74, "Te 5s": 10, "Te 5p": 10, "Zn 3d": 2, "V 3d": 2, "the rest": 2}, "shares_within_0.3_eV_of_the_conduction_band_bottom_percent": {"V 3d": 73, "O 2p": 17, "Te 5p": 6, "the rest": 4}, "shares_of_the_highest_filled_state_percent": {"O 2p": 72, "Te 5s": 12, "Te 5p": 11, "V 3d": 2, "Zn 3d": 1, "the rest": 2}, "shares_of_the_lowest_empty_state_percent": {"V 3d": 69, "O 2p": 16, "Te 5p": 9, "the rest": 5}}, "ground_state": {"method": "r²SCAN", "program": "our DFT code", "energy_above_hull_meV_per_atom": 0, "magnetic_order": "none"}, "run_times": {"this_property": ["Our DFT code, r²SCAN single point with density of states (15 atoms, 96 k-points, 1,053-point k-mesh for the density of states): 41 s on 16 vCPUs (AMD EPYC)."]}}